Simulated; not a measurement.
{"formula": "RbPbCuBr4", "space_group": "P2_1/m", "property": "Bader charges", "method": {"name": "r²SCAN+rVV10, with Bader's analysis of the density", "program": "our DFT code", "known_error": "In our tests on over 100 crystals, our DFT code's and VASP's mean charges of an element differed by 0.01 e in the median, and by about 0.3 e at most, in perchlorates, where our DFT code's match a calculation with all the electrons."}, "notes": ["A Bader charge is not an oxidation state: in a salt it's usually smaller, and in an alloy it also counts how the atoms share the space.", "Our own script averages the atoms' charges, and gives any maximum of the density on a bond between two like atoms of a non-metal or metalloid to those atoms.", "The values leave out spin–orbit coupling.", "The remaining notes are on the crystal's structure and ground state.", "r²SCAN binds monovalent Cu in halides too weakly against divalent Cu and the metal, by 0.3 to 0.5 eV for each Cu atom in our tests against measurement. So it makes the real CuCl, CuBr and CuI unstable, and halides with less Cu too stable.", "r²SCAN+rVV10 puts Cu's and Ag's filled d levels too high, so such a compound's gap is typically 1 to 2 eV too narrow, and can close.", "With spin–orbit coupling a gap in r²SCAN+rVV10 is usually too narrow, so it needn't be nearer the real one than the gap without."], "values": {"mean_charges_e": {"Rb": 0.86, "Pb": 1.22, "Cu": 0.5, "Br": -0.64}, "mean_basin_volumes_Å3": {"Rb": 28.7, "Pb": 24.6, "Cu": 14.5, "Br": 36.0}}, "structure": {"cell": {"a": 6.613, "b": 7.28, "c": 9.432, "beta": 111.01}, "sites": [["Rb", "2e", 0.2697, 0.25, 0.4463], ["Pb", "2e", 0.2664, 0.25, 0.9441], ["Cu", "2e", 0.7377, 0.25, 0.8209], ["Br", "2e", 0.889, 0.25, 0.6262], ["Br", "2e", 0.9314, 0.25, 0.0896], ["Br", "4f", 0.4768, 0.5086, 0.7773]], "relaxed_in": "r²SCAN+rVV10", "starting_structure": "a calculated one from the Alexandria database"}, "ground_state": {"method": "r²SCAN+rVV10", "program": "our DFT code", "energy_above_hull_meV_per_atom": 25, "magnetic_order": "none"}, "run_times": {"this_property": ["Our DFT code, r²SCAN+rVV10 single point with Bader charges (14 atoms, 96 k-points): 19 s on 16 vCPUs (Intel Xeon)."]}}